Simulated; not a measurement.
{"property": "binding of a point defect to a dislocation", "host": "Ge", "host_structure": "diamond-cubic", "dislocation": "90° Shockley partial", "burgers_vector": "1/6⟨112⟩, 2.32 Å long", "line": "⟨110⟩", "glide_plane": "{111}", "form": "glide set, with the single-period reconstruction, which in r²SCAN lies 0.05 eV/Å above the lowest form found", "defect": "Cu in place of Ge", "series": ["Substitutes for Ge, and its vacancy, at the 90° Shockley partial (single period) in Ge, by defect", "Cu in place of Ge at the dislocations of Ge, by dislocation", "Substitutional Cu at the 90° Shockley partial (single period) in diamond-cubic elements, by host"], "definition": "The defect's energy in the perfect crystal less that at its best place found at the core, each over the same cell without it, so that a positive value means attraction. The defect is defined by the atoms added and removed, and may take any shape. The main value has the Fermi level at the middle of each method's own gap, and on each side the charge that HSE06 makes stable there, among those found. The cores' own bands keep their filling.", "cell": "A periodic cell of 576 atoms, 16.1 Å long along the line, has two straight dislocations of opposite sign, joined by a ribbon of intrinsic stacking fault. Each lies 20 Å from the nearest other, and the cell was strained to cancel its mean stress, except along the line. One dislocation takes the defect.", "method": "Plane-wave PAW DFT in our DFT code, at 0 K, with no vibrations or spin–orbit coupling. Every run has a cutoff of 330 eV (the middle of its fade, and below the program's default for many elements), with our DFT code's larger frozen core for Ge, and Gaussian smearing of 0.01 eV. r²SCAN relaxed the structures, at its own lattice. The values in HSE06 and a dielectric-dependent r²SCAN hybrid (5.6% exact exchange, which is 1/ε∞ in r²SCAN) are single points on those. Each supercell's energy follows our DFT code's search for lower electronic states, magnetic ones included. The reference is a perfect supercell of 576 atoms with the same length along the line. Forces are under 0.02 eV/Å, at the k-point (¼, ¼, ¼). Charged cells have Kumagai and Oba's correction, with r²SCAN's static permittivity (a mean of 17.7), and the two cells are aligned by the potential at the atoms farthest from the cores. A charge counts only where our own test finds its carriers bound to the defect, and not spread through the cell or along a core. A carrier that only a hybrid's own relaxation would trap is missed.", "search": "At the core the learned potential PET-MAD made 66 relaxations, from unlike sites and from random leaps. At each charge of the main search another learned potential relaxed 46 starts. DFT relaxed 16 structures: the lowest of those and some sites picked for their strain or bonding, and at other charges its own lowest and some with a bond opened. The perfect crystal was searched likewise, with 8 in DFT.", "known_errors": "This kind of calculation missed its small check against measurements. In Si, r²SCAN binds neutral O 44% and neutral B 90% more strongly than measured, and neutral Au 53% more weakly, though measurements average over sites. A weaker check of sites, mostly against images of nitride alloys, passed with 9 of 10: in eight cases in GaN, AlN and diamond (four from one experiment) r²SCAN puts the solute on the observed side of the core, as its size alone would, and in GaN it picks the dislocation that gathers more Al, but not the one that gathers more Mg. Binding energies in other hosts, and the charge levels, are unchecked. In 15 repeats, a cell with 1.8 times the atoms changed r²SCAN's binding by 0.025 eV (3%) on average, and by up to 0.08 eV (20%) for a charged dopant in GaAs. In 5, a longer line changed it by 0.016 eV (1%) on average. In 29 random cases, two searches from different seeds, one twice as wide and neither with exchanges of atoms, gave main values within 0.05 eV in 25. For a vacancy and an interstitial in SiC they differed by 0.6 and 0.7 eV (19 and 66%). In 6 cases the energy at some charge differed by over 0.1 eV, so the other charges and the levels are less sure. On 67 bindings in 14 semiconductors, r²SCAN in VASP differed by 0.024 eV (2%) on average, and at most by 0.18 eV (43%), for Cu in InP. That leaves out five in which VASP ended in another spin state, and those in which it gave no value. In 58 tests of r²SCAN, PBEsol and RPBE on small cells, these settings gave forces within 0.5% of those at 600 eV with the default cores.", "doubts": ["Some of these results are doubtful; see the notes after them."], "charge": {"at_the_core": -1, "in_the_perfect_crystal": -2}, "binding_energy_eV": {"r²SCAN": 1.16, "HSE06": 1.33, "dielectric-dependent r²SCAN hybrid": 1.21}, "agreement": "All find attraction. They span 0.17 eV, or 14% of their mean size.", "by_charge": {"+3": {"r²SCAN at the core": "not calculated", "r²SCAN in the perfect crystal": "leaves holes in a band"}, "+1": {"r²SCAN at the core": "leaves holes in a band", "r²SCAN in the perfect crystal": "4 Ge at 2.31–2.34 Å, 0.0 μB"}, "0": {"r²SCAN at the core": "leaves holes in a band", "r²SCAN in the perfect crystal": "4 Ge at 2.31–2.34 Å, 1.0 μB"}, "−1": {"r²SCAN at the core": "4 Ge at 2.33–2.42 Å, 0.0 μB", "r²SCAN in the perfect crystal": "4 Ge at 2.32 Å, 0.0 μB", "binding_eV": {"r²SCAN": 1.08, "HSE06": 1.36}}, "−2": {"r²SCAN at the core": "leaves electrons in a band", "r²SCAN in the perfect crystal": "4 Ge at 2.30–2.31 Å, 1.0 μB"}, "−3": {"r²SCAN at the core": "not calculated", "r²SCAN in the perfect crystal": "4 Ge at 2.28–2.29 Å, 0.0 μB, and metastable, as freeing carriers to a band gains 0.05 eV"}}, "charge_levels": {"about": "Transitions between the charges that count, in eV above the perfect crystal's valence edge, so with no shallow, hydrogen-like ones. HSE06 has only the charges that r²SCAN makes stable, or nearly so, in or near its gap, at the core or in the crystal. The core's are given only within the window in which the clean core stays neutral, as judged by the clean array's bands and by opening a bond to trap two carriers.", "r²SCAN": {"crystal's_gap": 0.34, "in_the_perfect_crystal": {"0/−1": 0.06, "−1/−2": 0.25}, "window": [0.02, 0.25], "at_the_core": "none found", "binding_eV_with_the_Fermi_level_at_the_window's_ends": [1.04, 1.08]}, "HSE06": {"crystal's_gap": 0.77, "in_the_perfect_crystal": {"+1/0": 0.02, "0/−1": 0.1, "−1/−2": 0.36, "−2/−3": 0.55}, "window": [0.04, 0.61], "at_the_core": "none found", "binding_eV_with_the_Fermi_level_at_the_window's_ends": [1.3, 1.04]}}, "by_place": {"about": "r²SCAN's binding at each unlike place that it relaxed, with the charge −1 there and in the perfect crystal.", "columns": ["x from the core's middle (Å)", "y", "the clean site's volume (% over the crystal's)", "nearest atoms", "binding (eV)"], "rows": [[1.3, -0.7, -0.6, "4 Ge at 2.33–2.42 Å", 1.08], [-0.9, -0.7, 0.8, "4 Ge at 2.34–2.42 Å", 1.02], [1.2, 0.3, 1.3, "4 Ge at 2.30–2.38 Å", 0.87], [-1.9, 0.3, 1.7, "4 Ge at 2.32–2.44 Å", 0.83], [0.7, 3.4, 7.0, "4 Ge at 2.37–2.39 Å", 0.42], [-0.4, -4.0, -6.1, "4 Ge at 2.28–2.31 Å", 0.15], [10.1, 9.4, 0.1, "4 Ge at 2.31–2.33 Å", 0.09, "between the dislocations"]]}, "structures_in_r²SCAN": {"about": "Of the main states. Atoms are given in Å from the guest, with z along the line, and at the core y normal to {111}. The crystal's nearest neighbours are 2.46 Å apart. A Löwdin charge depends on its basis, and suits only a comparison of the two places.", "clean_core": {"period_ang": 4.02, "in_8.03_ang_of_line": {"rings_of_3_4_5_or_7_atoms": {"5": 2, "7": 6}, "atoms_without_their_four_usual_neighbours": {}}, "shortest_and_longest_bonds_ang": {"Ge–Ge": [2.4, 2.56]}, "least_and_greatest_bond_angle_deg": [96, 134]}, "at_the_core": {"ang_from_the_core's_middle": 1.5, "side": "the extra half-plane's (compressed)", "clean_site's_Voronoi_volume_percent_over_the_crystal's": -0.6, "clean_site's_neighbours": {"Ge": 4}, "electron's_potential_energy_at_the_clean_site_over_the_far_atoms'_eV": 0.05, "nearest_atoms": "4 Ge at 2.33–2.42 Å", "ang_off_its_site": 0.13, "host_atoms_that_moved_over_0.3_bonds": 0, "Lowdin_charge_e": 0.78, "moment_added_to_the_cell_muB": 0.0, "charge_correction_eV": 0.04, "atoms": ["Cu 0.00 0.00 0.00", "Ge 0.80 0.99 1.95", "Ge 0.46 -2.26 -0.47", "Ge 1.19 0.88 -1.86", "Ge -2.09 -0.08 1.22", "Ge -3.14 0.89 -0.80", "Ge -2.22 -0.08 -2.95", "Ge 3.30 0.15 1.74", "Ge -1.68 -3.34 -0.57", "Ge 1.57 -3.16 1.54", "Ge 0.16 -0.04 -3.85", "Ge 0.69 3.44 1.67", "Ge -2.72 -2.45 1.43", "Ge 0.04 -0.02 4.14", "Ge 0.77 3.32 -2.37", "Ge 3.53 0.17 -2.25", "Ge -0.52 4.17 -0.42", "Ge 1.63 -3.25 -2.36", "Ge 0.52 -2.39 3.63"]}, "in_the_perfect_crystal": {"nearest_atoms": "4 Ge at 2.30–2.31 Å", "ang_off_its_site": 0.01, "host_atoms_that_moved_over_0.3_bonds": 0, "Lowdin_charge_e": 0.8, "moment_added_to_the_cell_muB": 1.0, "guest's_Hirshfeld_moment_muB": 0.14, "charge_correction_eV": 0.17, "atoms": ["Cu 0.00 0.00 0.00", "Ge -2.15 -0.82 0.03", "Ge 1.07 -0.73 -1.90", "Ge 0.08 2.31 0.03", "Ge 1.06 -0.72 1.92", "Ge -1.10 3.24 -1.94", "Ge -3.43 -0.04 -1.94", "Ge 1.15 -3.19 2.01", "Ge 1.16 -3.20 -2.02", "Ge -1.10 3.26 1.97", "Ge -3.45 -0.04 1.97", "Ge 3.42 -0.01 2.02", "Ge 3.43 -0.02 -2.02", "Ge 0.05 -0.02 -4.00", "Ge -2.35 -3.26 0.01", "Ge 0.03 -0.01 4.02", "Ge 2.31 3.30 0.01"]}}, "notes_on_the_results": {"doubts": ["With the guest replaced by Ge again, the dislocation relaxed up to 0.39 eV below the clean cell in r²SCAN. In every method such a fall is taken off the binding of each state whose core has changed in that way, which the main one's hasn't. A state that is only about halfway there is unsure by the whole fall, and a level includes any difference between its two charges' falls.", "Our DFT code warned of gap_may_close in HSE06 and the dielectric-dependent r²SCAN hybrid."]}, "run_times": ["r²SCAN relaxation of the host alone in the dipole's cell, with a search for lower electronic states, in our DFT code (576 atoms): 386 s on 32 vCPUs (AMD EPYC).", "a search of a defect's sites and shapes, with the learned potential PET-MAD, 2 runs (576 atoms): 148 to 191 s each on 16 vCPUs (Intel Xeon).", "r²SCAN relaxation of the defect in the dipole's cell, with a search for lower electronic states, in our DFT code, 16 runs (576 atoms): 38 to 57 s each on one H100.", "relaxations with a learned potential, and not DFT, 10 runs (576 atoms): 3 to 12 s each on one shared H100.", "r²SCAN relaxation of the host after the guest has left, in the dipole's cell, with a search for lower electronic states, in our DFT code (576 atoms): 27 s on one H100.", "HSE06 single point of the defect in the dipole's cell, with a search for lower electronic states, in our DFT code (576 atoms): 64 s on one H100.", "HSE06 single point of the host alone in the dipole's cell, with a search for lower electronic states, in our DFT code (576 atoms): 48 s on one H200.", "r²SCAN relaxation of carriers that the clean core traps, in the dipole's cell, with a search for lower electronic states, in our DFT code, 2 runs (576 atoms): 402 to 1,248 s each on 32 vCPUs (AMD EPYC).", "dielectric-dependent r²SCAN hybrid single point of the defect in the dipole's cell, with a search for lower electronic states, in our DFT code (576 atoms): 72 s on one H100.", "dielectric-dependent r²SCAN hybrid single point of the host alone in the dipole's cell, with a search for lower electronic states, in our DFT code (576 atoms): 57 s on one H200.", "r²SCAN relaxation of the host alone in the perfect supercell, with a search for lower electronic states, in our DFT code (576 atoms): 359 s on 32 vCPUs (AMD EPYC).", "r²SCAN relaxation of the defect in the perfect supercell, with a search for lower electronic states, in our DFT code, 7 runs (576 atoms): 790 to 1,765 s each on 32 vCPUs (AMD EPYC).", "r²SCAN relaxation of the defect in the perfect supercell, with a search for lower electronic states, in our DFT code (576 atoms): 55 s on one H100.", "HSE06 single point of the defect in the perfect supercell, with a search for lower electronic states, in our DFT code, 5 runs (576 atoms): 63 to 151 s each on one H100.", "HSE06 single point of the host alone in the perfect supercell, with a search for lower electronic states, in our DFT code (576 atoms): 46 s on one H200.", "dielectric-dependent r²SCAN hybrid single point of the defect in the perfect supercell, with a search for lower electronic states, in our DFT code (576 atoms): 84 s on one H100.", "dielectric-dependent r²SCAN hybrid single point of the host alone in the perfect supercell, with a search for lower electronic states, in our DFT code (576 atoms): 62 s on one H200."]}